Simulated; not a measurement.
{"formula": "Sb2Te3", "space_group": "R-3m", "property": "the elastic constants, and the bulk, shear and Young's moduli, in a hybrid", "method": {"name": "small strains in a hybrid, starting from the crystal as relaxed in HSEsol", "program": "dft", "run_in": "HSEsol", "as_run": ["The DFT code strained the relaxed crystal in HSEsol. Its stresses are corrected for a coarse k-mesh by runs of r²SCAN."], "by_quantity": ["bulk modulus: HSEsol, Hill's mean"], "in_general": "The crystal is strained slightly along each independent direction, in the hybrid that relaxed it and its own magnetic order. Each cell's atoms are relaxed on a coarse k-mesh, and r²SCAN's change of stress on a fine one corrects for that, except in a magnetic or correlated insulator, or where a strain nearly closes r²SCAN's gap. The moduli are Hill's means at 0 K. The DFT code relaxes the crystal and each strained cell's atoms, and gives the stresses. Our own scripts combine them and fit the constants."}, "notes": ["The DFT code strained the relaxed crystal in HSEsol. Its stresses are corrected for a coarse k-mesh by runs of r²SCAN."], "values": {"bulk_modulus_in_GPa": 31, "shear_modulus_in_GPa": 20, "Young's_modulus_in_GPa": 50}, "structure": {"cell": {"a": 4.244, "c": 30.526}, "sites": [["Sb", "6c", 0, 0, 0.3975], ["Te", "3a", 0, 0, 0], ["Te", "6c", 0, 0, 0.2142]], "relaxed_in": "HSEsol", "starting_structure": "a measured one from the Crystallography Open Database"}, "notes_on_the_results": {"notes": ["Elastic constants in GPa (atoms relaxed under strains of about 1%, x along a and y in the plane of a and b): C₁₁ = 81.2, C₁₂ = 20.9, C₁₃ = 18.8, C₃₃ = 32.1, C₄₄ = 19.2, C₁₄ = −9.7.", "A polycrystal, by Hill's mean: bulk modulus 31.4 GPa, shear modulus 20.2 GPa, Young's modulus 49.8 GPa, Poisson's ratio 0.24.", "Held at the hybrid's lattice and not its own, and with its atoms relaxed, r²SCAN gives a bulk modulus of 40.8 GPa and a shear modulus of 24.2 GPa."]}, "run_times": {"this_calculation": ["r²SCAN relaxation in a fixed cell for the elastic constants, 5 runs (5 atoms, 16×16×16 k-mesh): from 50 s (4 steps) to 4.4 min (6 steps) on 16 vCPUs, summing to 12 min.", "HSEsol relaxation in a fixed cell for the elastic constants, 4 runs (5 atoms, 50 k-points): from 59 s to 1.8 min (both of those: 3 steps) on 16 vCPUs, summing to 5.6 min.", "r²SCAN single point for the elastic constants, 4 runs (5 atoms, 50 k-points): 3 to 4 s each on 4 vCPUs, summing to 13 s.", "r²SCAN single point for the elastic constants, 4 runs (5 atoms, 16×16×16 k-mesh): 23 to 76 s each on 16 vCPUs, summing to 3.1 min.", "Together these used 5.6 vCPU-hours."]}}